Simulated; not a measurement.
{"material": "amorphous Ti₅₆Ta₂₅Bi₁₉ oxide", "nominal_atomic_percent": {"Bi": 6.27, "O": 67.0, "Ta": 8.25, "Ti": 18.48}, "how_its_cells_were_made": "The learned potential PET-MAD-S 1.6 cooled 6 melts of about 97 atoms (starting temperature 3700 to 4500 K) at 81 to 99 K/ps, with its pressure corrected to DFT's, to 45% of their starting temperature, and then to 300 K in a few ps. VASP, in r²SCAN+rVV10 without spin, then relaxed each glass's atoms and volume at 0 K. Springs kept the hot anions from pairing. So fast a quench leaves more disorder than a real glass has, and the composition may really crystallise or unmix.", "cells": 5, "density": {"method": "The volume that VASP's r²SCAN+rVV10 gave after the learned potential's quench.", "known_error": "It was 4% from the measured density (root mean square) in 45 oxide glasses and dense films.", "g_per_cm3": 6.06}, "thermal_conductivity": {"method": "Calculated by the harmonic theory of Allen and Feldman, in r²SCAN+rVV10 without spin, by our plane-wave PAW DFT code. That relaxed each cell's atoms again at its volume, to 0.003 eV/Å, and found its force constants by perturbation theory, at 500 eV and Γ. They were interpolated to 4×4×4 wavevectors, with the long-ranged forces of the Born charges. A mode's diffusivity sums its couplings to the others by the heat flux, and we gave that sum's delta function a Gaussian's standard deviation of 1.1 to 1.2 meV, which is four spacings of the lower half of the modes. The modes have Bose–Einstein statistics, and the structure is frozen at every temperature. Anharmonicity, the long free paths of sound waves, any electrons' heat and a film's interfaces are left out.", "known_error": "It usually reads low, and it failed its check on films. For about 55 bulk oxide glasses at room temperature, it gave a median 0.8 of the measured value, and 0.65 to 1.1 for eight in ten. About a quarter of those were measured as diffusivities, which we multiplied by our own heat capacities. For 19 oxide and nitride films the median was 0.8 too, but that range was 0.5 to 1.6, and it predicted the changes between one laboratory's films no better than assuming none. In–Zn and In–Ga–Zn oxides read 0.45 to 0.75, and no oxide of Hf or Zr could be checked. Other temperatures are nearly unchecked, and the cold values can be much lower still, as Si₃N₄'s was at 100 K.", "numerical_tests": "In tests on three to fourteen oxide cells each, other k-points, a higher cutoff or HSE06 moved the value at 300 K by under 2%. Twice the atoms moved Al₂O₃'s by 2%, and SiO₂'s by −1 ± 8%. VASP's force constants, with our own sum, agreed within 3% in two cells.", "cautions": ["Some of these results are doubtful; see the notes after them."], "at_300_k_w_per_m_k": 0.814, "its_standard_error_over_the_cells": 0.01, "by_cell_at_300_k_w_per_m_k": {"1": 0.841, "2": 0.795, "3": 0.77, "4": 0.842, "5": 0.82}, "thermal_diffusivity_at_300_k_mm2_per_s": 0.342, "by_temperature_w_per_m_k": {"100 K": 0.38, "150 K": 0.542, "200 K": 0.662, "250 K": 0.75, "300 K": 0.814, "400 K": 0.895, "500 K": 0.942, "600 K": 0.97}, "notes_on_the_results": {"cautions": ["In cell 1, some interpolated modes away from Γ are imaginary, and are left out.", "In cell 1, halving or doubling the Gaussian changes the value at 100 K by 13%."]}}, "minimum_thermal_conductivity": {"method": "Cahill and Pohl's formula, for comparison, with the speeds of sound from Voigt's averages of VASP's r²SCAN+rVV10 elastic constants. For those a learned potential proposed how the ions follow a strain.", "known_error": "For about 75 oxides and nitrides, the value at 300 K was a median 1.0 times the measured one, and 0.7 to 1.6 for eight in ten. Such cells' Young's moduli average about a fifth under the measured ones, so the speeds are probably a tenth low.", "longitudinal_and_transverse_speeds_km_per_s": [4.37, 2.37], "at_300_k_w_per_m_k": 0.84, "at_high_temperature_w_per_m_k": 0.92}, "thermodynamics": {"method": "Our harmonic sums over the same r²SCAN+rVV10 modes of our DFT code, at constant volume.", "known_error": "They weren't checked against measurements. They leave out anharmonicity, expansion, the glass transition and the configurational entropy.", "heat_capacity_j_per_g_k": {"100 K": 0.164, "150 K": 0.245, "200 K": 0.309, "250 K": 0.357, "300 K": 0.392, "400 K": 0.439, "500 K": 0.465, "600 K": 0.482}, "vibrational_entropy_at_300_k_j_per_k_and_mole_of_atoms": 20.1, "zero_point_energy_mev_per_atom": 69.9}, "vibrations": {"method": "Our sums over the same harmonic r²SCAN+rVV10 modes and Allen–Feldman diffusivities of our DFT code, with the cells pooled. A participation ratio is 1 where all atoms share a mode's energy equally.", "known_error": "They weren't checked against measurements. In four cells of various glasses, VASP's wavenumbers agreed within about 5 cm⁻¹ (root mean square). So small a cell describes the lowest band poorly, and overstates a localised mode's participation ratio.", "columns": ["per cent of the modes", "their mean diffusivity in mm²/s", "per cent of the conductivity at 300 K", "their mean participation ratio at Γ", "per cent of the infrared intensity at Γ, by the Born charges of every cell"], "by_wavenumber_per_cm": {"0 to 50": [2.8, 0.582, 6.3, 0.11, 0.3], "50 to 100": [7.7, 0.389, 11.7, 0.18, 1.0], "100 to 150": [7.9, 0.373, 11.2, 0.35, 1.8], "150 to 200": [8.5, 0.359, 11.3, 0.42, 3.3], "200 to 250": [8.6, 0.361, 11.1, 0.44, 5.1], "250 to 300": [8.3, 0.361, 10.1, 0.43, 7.7], "300 to 350": [7.8, 0.33, 8.3, 0.41, 8.7], "350 to 400": [6.8, 0.308, 6.3, 0.39, 8.4], "400 to 450": [6.5, 0.29, 5.3, 0.36, 10.5], "450 to 500": [6.2, 0.27, 4.4, 0.34, 8.0], "500 to 550": [5.4, 0.265, 3.4, 0.31, 10.8], "550 to 600": [4.7, 0.291, 3.0, 0.27, 9.6], "600 to 650": [4.8, 0.267, 2.5, 0.27, 8.7], "650 to 700": [3.5, 0.247, 1.5, 0.26, 5.9], "700 to 750": [2.1, 0.302, 1.0, 0.23, 3.6], "750 to 800": [2.2, 0.34, 1.0, 0.26, 1.5], "800 to 850": [2.4, 0.292, 0.9, 0.21, 2.2], "850 to 900": [2.1, 0.257, 0.6, 0.15, 1.6], "900 to 950": [1.3, 0.152, 0.2, 0.1, 1.3], "950 to 1000": [0.2, 0.095, 0.0, 0.03, 0.1]}}, "dielectric_response": {"method": "Perturbation theory in r²SCAN+rVV10 by our DFT code, on a shifted 2×2×2 mesh, with the ions' part from the harmonic modes at Γ. One soft mode can dominate that part in a cell, so these are medians over every cell.", "known_error": "These weren't themselves checked against measurements. In 356 oxide cells both constants were a median 2% above those of a method in VASP, whose static constant erred by about 25% against measured oxides. That one was 1.6 to 1.8 times too high for five of nine films with much La or Zr, and only 0.4 to 0.6 of the four highest measured constants, those of Nb₂O₅, SrTa₂O₆, LaLuO₃ and a bismuth borate.", "electronic_dielectric_constant": 5.11, "static_dielectric_constant": 29.2, "mean_born_charges_e": {"Bi": 4.59, "O": -2.64, "Ta": 6.42, "Ti": 5.1}}, "notes_on_the_results": {"remarks": ["One melt gave no relaxation. The relaxation stalled."]}, "run_times": ["r²SCAN+rVV10 relaxation, perturbation theory with a field and Allen–Feldman sums in our DFT code, 5 runs (97 atoms): 520 to 645 s each on 16 vCPUs (AMD EPYC)."]}